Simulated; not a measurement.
{"formula": "CdCrO4", "space_group": "Cmcm", "property": "infrared spectrum", "method": {"name": "r²SCAN, from the harmonic vibrations at Γ and the Born charges", "program": "dft", "known_error": "In our tests of r²SCAN on 200 measured infrared and Raman lines of 41 crystals, half of the frequencies were within 1.6% and nine in ten within 7%, soft ones worst, but no intensity was compared with a measurement."}, "notes": ["By symmetry, the optical modes are 5Ag + 4B1g + 2B2g + 4B3g, seen in Raman spectra alone; 5B1u + 6B2u + 4B3u, seen in infrared spectra alone; and 3Au, seen in neither.", "Only a few kinds of bond are examined in naming a mode's motion, so it may also stretch others.", "The lines are at their harmonic, transverse frequencies. Stability away from Γ wasn't calculated. Intensities are areas, averaged over directions and for a mole of the formula as it's written. A relative one has the largest as 100, and is null where symmetry forbids the line. Brackets give the direction of the field that is absorbed. Only the main shares of the kinetic energy are given.", "The remaining notes are on the crystal's structure and ground state.", "The gap in r²SCAN is typically 20 to 30% too narrow, by our tests."], "values": {"infrared_active_lines": 15, "strongest_line_cm-1": 822, "its_intensity_km_per_mol": 1522, "total_intensity_km_per_mol": 3873, "highest_polar_longitudinal_frequency_cm-1": 1017, "lines": [{"frequency_cm-1": 77, "symmetry": "B1u (∥ c)", "relative_intensity": 0, "raman_active": false, "kinetic_energy": "Cd 66%, O 31%"}, {"frequency_cm-1": 80, "symmetry": "Au", "relative_intensity": null, "raman_active": false, "kinetic_energy": "Cd 89%"}, {"frequency_cm-1": 98, "symmetry": "B3u (∥ a)", "relative_intensity": 2, "raman_active": false, "kinetic_energy": "O 79%, Cd 15%", "motion": "turns CrO₄ groups"}, {"frequency_cm-1": 101, "symmetry": "B3g", "relative_intensity": null, "raman_active": true, "kinetic_energy": "O 63%, Cr 37%", "motion": "shifts CrO₄ groups"}, {"frequency_cm-1": 126, "symmetry": "B1g", "relative_intensity": null, "raman_active": true, "kinetic_energy": "O 91%", "motion": "turns CrO₄ groups"}, {"frequency_cm-1": 134, "symmetry": "B1u (∥ c)", "relative_intensity": 1, "raman_active": false, "kinetic_energy": "Cd 63%, O 19%, Cr 18%"}, {"frequency_cm-1": 138, "symmetry": "Ag", "relative_intensity": null, "raman_active": true, "kinetic_energy": "O 53%, Cr 47%", "motion": "shifts CrO₄ groups"}, {"frequency_cm-1": 144, "symmetry": "B1g", "relative_intensity": null, "raman_active": true, "kinetic_energy": "O 65%, Cr 35%", "motion": "shifts CrO₄ groups"}, {"frequency_cm-1": 169, "symmetry": "B2u (∥ b)", "relative_intensity": 6, "raman_active": false, "kinetic_energy": "Cd 76%, O 16%"}, {"frequency_cm-1": 188, "symmetry": "B3u (∥ a)", "relative_intensity": 13, "raman_active": false, "kinetic_energy": "O 54%, Cd 35%", "motion": "stretches Cd–O"}, {"frequency_cm-1": 194, "symmetry": "B2u (∥ b)", "relative_intensity": 3, "raman_active": false, "kinetic_energy": "Cd 72%"}, {"frequency_cm-1": 197, "symmetry": "B2g", "relative_intensity": null, "raman_active": true, "kinetic_energy": "O 100%", "motion": "turns CrO₄ groups"}, {"frequency_cm-1": 201, "symmetry": "Au", "relative_intensity": null, "raman_active": false, "kinetic_energy": "O 91%", "motion": "turns CrO₄ groups"}, {"frequency_cm-1": 274, "symmetry": "B1u (∥ c)", "relative_intensity": 6, "raman_active": false, "kinetic_energy": "O 72%, Cd 20%", "motion": "turns CrO₄ groups"}, {"frequency_cm-1": 295, "symmetry": "B3g", "relative_intensity": null, "raman_active": true, "kinetic_energy": "O 80%, Cr 20%", "motion": "turns CrO₄ groups"}, {"frequency_cm-1": 350, "symmetry": "Ag", "relative_intensity": null, "raman_active": true, "kinetic_energy": "O 96%", "motion": "bends CrO₄ groups"}, {"frequency_cm-1": 372, "symmetry": "B2u (∥ b)", "relative_intensity": 0, "raman_active": false, "kinetic_energy": "O 89%", "motion": "bends CrO₄ groups"}, {"frequency_cm-1": 377, "symmetry": "B2g", "relative_intensity": null, "raman_active": true, "kinetic_energy": "O 100%", "motion": "bends CrO₄ groups"}, {"frequency_cm-1": 378, "symmetry": "B3u (∥ a)", "relative_intensity": 0, "raman_active": false, "kinetic_energy": "O 75%, Cr 25%", "motion": "bends CrO₄ groups"}, {"frequency_cm-1": 391, "symmetry": "B1g", "relative_intensity": null, "raman_active": true, "kinetic_energy": "O 81%, Cr 19%", "motion": "bends CrO₄ groups"}, {"frequency_cm-1": 398, "symmetry": "Au", "relative_intensity": null, "raman_active": false, "kinetic_energy": "O 98%", "motion": "bends CrO₄ groups"}, {"frequency_cm-1": 400, "symmetry": "B2u (∥ b)", "relative_intensity": 2, "raman_active": false, "kinetic_energy": "O 85%", "motion": "bends CrO₄ groups"}, {"frequency_cm-1": 401, "symmetry": "Ag", "relative_intensity": null, "raman_active": true, "kinetic_energy": "O 85%, Cr 15%", "motion": "bends CrO₄ groups"}, {"frequency_cm-1": 422, "symmetry": "B3g", "relative_intensity": null, "raman_active": true, "kinetic_energy": "O 89%", "motion": "bends CrO₄ groups"}, {"frequency_cm-1": 428, "symmetry": "B1u (∥ c)", "relative_intensity": 2, "raman_active": false, "kinetic_energy": "O 83%", "motion": "bends CrO₄ groups"}, {"frequency_cm-1": 796, "symmetry": "B1g", "relative_intensity": null, "raman_active": true, "kinetic_energy": "O 62%, Cr 38%", "motion": "stretches Cr–O antisymmetrically"}, {"frequency_cm-1": 822, "symmetry": "B3u (∥ a)", "relative_intensity": 100, "raman_active": false, "kinetic_energy": "O 64%, Cr 36%", "motion": "stretches Cr–O antisymmetrically"}, {"frequency_cm-1": 858, "symmetry": "B2u (∥ b)", "relative_intensity": 37, "raman_active": false, "kinetic_energy": "O 83%, Cr 17%", "motion": "stretches Cr–O"}, {"frequency_cm-1": 859, "symmetry": "Ag", "relative_intensity": null, "raman_active": true, "kinetic_energy": "O 78%, Cr 22%", "motion": "stretches Cr–O"}, {"frequency_cm-1": 949, "symmetry": "B1u (∥ c)", "relative_intensity": 49, "raman_active": false, "kinetic_energy": "O 67%, Cr 33%", "motion": "stretches Cr–O antisymmetrically"}, {"frequency_cm-1": 951, "symmetry": "Ag", "relative_intensity": null, "raman_active": true, "kinetic_energy": "O 87%", "motion": "stretches Cr–O"}, {"frequency_cm-1": 961, "symmetry": "B2u (∥ b)", "relative_intensity": 32, "raman_active": false, "kinetic_energy": "O 85%", "motion": "stretches Cr–O"}, {"frequency_cm-1": 983, "symmetry": "B3g", "relative_intensity": null, "raman_active": true, "kinetic_energy": "O 67%, Cr 33%", "motion": "stretches Cr–O antisymmetrically"}]}, "structure": {"cell": {"a": 5.678, "b": 8.697, "c": 6.963}, "sites": [["Cd", "4a", 0, 0, 0], ["Cr", "4c", 0, 0.361, 0.25], ["O", "8f", 0, 0.2555, 0.0596], ["O", "8g", 0.2424, 0.4709, 0.25]], "relaxed_in": "r²SCAN", "starting_structure": "a calculated one from the Materials Project"}, "ground_state": {"method": "r²SCAN", "program": "dft", "energy_above_hull_meV_per_atom": 0, "magnetic_order": "none"}, "notes_on_the_results": {"notes": ["The Born charges, as means over directions and each element's atoms, are 2.78 for Cd, 3.40 for Cr and −1.54 for O. A line's dipole needn't follow from the mean Born charges, since their principal values run from −3.78 to −0.45 for O."]}, "run_times": {"this_property": ["r²SCAN DFPT Γ-point phonons, permittivity and Born charges with their ground state (12 atoms, 96 k-points, further k-points of its own for the field's response): 26 s on 16 vCPUs (Intel Xeon)."]}}